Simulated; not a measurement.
{"molecule": "As(NH2)2", "what": "The cross section and rate for the ionisation of diamidoarsenic by electrons, with its polarisability, in the gas", "formula": "H4AsN2", "ligands": {"NH2": "amido"}, "about": "Each species is calculated as one molecule in vacuum, in its lowest form found. Molecules are chosen to fill series, and some have never been made.", "series": ["The ions of M(NH2)2, in the gas", "The ions of AsX2, in the gas", "The ions of AsH₂₋ₙ(NH2)ₙ, in the gas", "The ions of As(NH2)ₙ, in the gas"], "method": {"structure": "The lowest form found of the neutral, a doublet, from starts that the learned potential OrbMol-v2 proposed. It was relaxed in ωB97X-D3(BJ), in PySCF.", "cross_section": "The binary-encounter-Bethe (BEB) model of Kim and Rudd (Phys. Rev. A 50, 3954), a formula with no fitted constant, on the binding and kinetic energies of Hartree–Fock orbitals from PySCF 2.15.1. Those are in def2-TZVP. The level with the largest share (96%) of the orbital that ωB97X-D3(BJ)'s ion lacks is moved to ωB97M-V's vertical ionisation energy, as is any that lies above that, and the others keep Hartree–Fock's energies, which are often too deep. The rates depend strongly on those levels, so they're rougher than the peak. It's the total over all the ions that a collision gives, but leaves out excitation followed by autoionisation. Orbitals of like energies are listed together. Atoms beyond Ne have that basis uncontracted, and SBKJC core potentials, after Huo and Kim (Chem. Phys. Lett. 319, 576). Ionisation from those cores is left out.", "on_G₀W₀'s_levels": "The same sum, on ωB97X-D3(BJ)'s orbitals in that basis, with their binding energies from PySCF's G₀W₀ (density-fitted, by analytic continuation), and with no level moved. Each estimates a band of the photoelectron spectrum, without spin–orbit coupling, though beyond about 20 eV a real band often breaks up into satellites. Levels that DFT puts deeper than 40 eV only keep DFT's energies, and are marked so. A level's make-up is Löwdin's, in the free atoms' orbitals. Each spin has levels of its own, which only roughly stand for the ion's multiplets.", "dipole_and_polarisability": "ωB97M-V without its VV10 term, in PySCF, with all electrons in x2c-TZVPPall and diffuse functions. The polarisability is the electronic part alone, from the dipole in small static fields."}, "checks_against_measurements": ["On 13 measured peak cross sections of main-group molecules (etchants, CO2 and halides of Si, Ga, Ge and Sn), BEB on Hartree–Fock's levels is off by a mean of 1.54 Å² (20.6%), and it misses the limits that were set beforehand (20% in values, 50% in their differences, and 85% of those with the right sign). Its mean signed error is -9.8%, and its largest is 3.71 Å². Its differences between related molecules are 38% off, and 10 of the 11 that are clearly not zero have the right sign. On those 13, BEB on G₀W₀'s levels is off by 22.7%, and misses the limits too. On 7 more (alcohols, oxides of nitrogen and C2H2), which are too few to judge, the two are off by 12.5% and 20.6%, or 16.1% and 19.5% with a rough value for SiMe4.", "The rates, and the cross sections away from the peak, aren't checked.", "On 240 measured photoelectron bands up to 20 eV, of 50 small closed-shell molecules with no metal (matched in order), G₀W₀ is off by a mean of 0.24 eV (1.6%) and at most 1.0 eV, which passes the limit of 3% that was set beforehand. On 58 measured first bands of closed shells, many with heavy atoms, G₀W₀ is off by a mean of 0.15 eV (1.3%) and at most 0.5 eV, which passes the limit of 3% that was set beforehand. Radicals' aren't checked.", "On 16 measured polarisabilities (of hydrides, halides, three metallocenes and OsO4), ωB97M-V is off by a mean of 0.31 Å³ (3.6%), which passes the limit of 6% that was set beforehand, as do its trends. It had no case like this one, so this counts as unchecked."], "vertical_ionisation_energy_eV": {"ωB97M-V": 6.97, "PBE0-D3(BJ)": 7.03, "r²SCAN-D4": 6.99, "B2GP-PLYP-D3(BJ)": 6.94, "CCSD(T)": 6.97}, "Hartree–Fock_orbitals_[binding_eV,kinetic_eV,electrons]": [[7.7, 23.6, 1, "moved to the ionisation energy"], [9.9, 33.1, 1], [10.6, 35.3, 1], [11.9, 36.3, 1], [12.3, 31.3, 1], [13.1, 33.6, 2], [14.5, 38.5, 2], [17.5, 35.0, 2], [18.0, 33.5, 2], [20.0, 24.6, 1], [21.3, 22.7, 1], [30.3, 49.9, 2], [31.5, 44.1, 2], [423.0, 601.9, 4]], "BEB_cross_section_Å²": {"8 eV": 0.196, "10 eV": 0.578, "12 eV": 1.11, "15 eV": 2.19, "20 eV": 4.03, "30 eV": 6.68, "50 eV": 8.75, "70 eV": 9.1, "100 eV": 8.73, "200 eV": 6.8, "500 eV": 3.94, "1000 eV": 2.37}, "its_peak": {"eV": 69, "Å²": 9.1}, "BEB_rate_coefficient_for_Maxwellian_electrons_m³_per_s": {"kT = 2 eV": {"value": 7e-16, "with_the_methods'_highest_and_lowest_ionisation_energies": [6.8e-16, 7.2e-16]}, "kT = 3 eV": {"value": 3.6e-15, "with_the_methods'_highest_and_lowest_ionisation_energies": [3.6e-15, 3.7e-15]}, "kT = 5 eV": {"value": 1.7e-14, "with_the_methods'_highest_and_lowest_ionisation_energies": [1.7e-14, 1.7e-14]}, "kT = 10 eV": {"value": 7.3e-14, "with_the_methods'_highest_and_lowest_ionisation_energies": [7.2e-14, 7.3e-14]}}, "on_G₀W₀'s_levels": {"G₀W₀_levels_[binding_eV,kinetic_eV,electrons,make-up]": [[7.1, 24.9, 1, "73% As 4p, 21% N 2p"], [9.3, 37.7, 1, "77% N 2p"], [9.8, 38.6, 1, "77% N 2p"], [10.9, 35.4, 1, "77% N 2p"], [11.6, 31.9, 2, "55% N 2p, 28% As 4p"], [12.2, 32.4, 1, "45% N 2p, 27% As 4p"], [13.7, 39.5, 2, "68% N 2p"], [16.5, 35.6, 2, "64% N 2p, 30% H 1s"], [16.9, 34.1, 2, "64% N 2p, 30% H 1s"], [18.6, 24.5, 1, "44% N 2p, 44% As 4s"], [19.2, 23.7, 1, "48% As 4s, 39% N 2p"], [26.4, 50.8, 2, "62% N 2s, 28% H 1s"], [27.2, 43.8, 2, "56% N 2s, 24% H 1s"], [391.8, 601.4, 4, "100% N 1s", "DFT's"]], "BEB_cross_section_Å²": {"8 eV": 0.158, "10 eV": 0.566, "12 eV": 1.22, "15 eV": 2.53, "20 eV": 4.63, "30 eV": 7.53, "50 eV": 9.71, "70 eV": 10.0, "100 eV": 9.57, "200 eV": 7.42, "500 eV": 4.27, "1000 eV": 2.57}, "its_peak": {"eV": 68, "Å²": 10.0}, "BEB_rate_coefficient_for_Maxwellian_electrons_m³_per_s": {"kT = 2 eV": 7.2e-16, "kT = 3 eV": 3.9e-15, "kT = 5 eV": 1.9e-14, "kT = 10 eV": 8.2e-14}, "agreement": "Its first level, at 7.10 eV, is 2% above ωB97M-V's vertical ionisation energy. Its peak is 10% above that on Hartree–Fock's levels, and its rate at kT = 3 eV is 9% above theirs."}, "in_ωB97M-V": {"dipole_moment_D": 0.1, "mean_polarisability_Å³": 7.92}, "atoms_in_ωB97X-D3(BJ)_Å": "As 0.000 0.000 0.000; N 0.694 -1.354 -1.037; H 0.941 -1.059 -1.974; H 0.113 -2.180 -1.073; N 1.427 1.106 -0.362; H 2.326 0.675 -0.186; H 1.374 2.005 0.096", "run_times": ["ωB97X-D3(BJ) relaxations of a neutral species, with its vibrations, and its single points in four functionals and with spin–orbit coupling, and its ions at that structure, its Hartree–Fock orbitals and its dipole in small fields, in PySCF (7 atoms): 349 s on 4 vCPUs (AMD EPYC).", "ωB97X-D3(BJ) single points of a neutral and its cation, with the neutral's Hartree–Fock orbitals and G0W0 levels, in PySCF (7 atoms): 42 s on 4 vCPUs (AMD EPYC)."]}